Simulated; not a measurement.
{"formula": "BiScO3", "space_group": "Pcca", "property": "Bader charges", "method": {"name": "r²SCAN, with Bader's analysis of the density", "program": "our DFT code", "known_error": "In our tests on over 100 crystals, our DFT code's and VASP's mean charges of an element differed by 0.01 e in the median, and by about 0.3 e at most, in perchlorates, where our DFT code's match a calculation with all the electrons."}, "notes": ["A Bader charge is not an oxidation state: in a salt it's usually smaller, and in an alloy it also counts how the atoms share the space.", "Our own script averages the atoms' charges, and gives any maximum of the density on a bond between two like atoms of a non-metal or metalloid to those atoms.", "The values leave out spin–orbit coupling.", "The remaining notes are on the crystal's structure and ground state.", "With spin–orbit coupling a gap in r²SCAN is usually too narrow, so it needn't be nearer the real one than the gap without."], "values": {"mean_charges_e": {"Bi": 1.9, "Sc": 2.06, "O": -1.32}, "mean_basin_volumes_Å3": {"Bi": 20.2, "Sc": 9.5, "O": 15.3}}, "structure": {"cell": {"a": 5.447, "b": 5.465, "c": 10.159}, "sites": [["Bi", "4d", 0.25, 0, 0.1102], ["Sc", "4e", 0.25, 0.5, 0.373], ["O", "4c", 0, 0.3669, 0.25], ["O", "8f", 0.0642, 0.2289, 0.9652]], "relaxed_in": "r²SCAN", "starting_structure": "a calculated one from the Open Quantum Materials Database"}, "ground_state": {"method": "r²SCAN", "program": "our DFT code", "energy_above_hull_meV_per_atom": 89, "magnetic_order": "none"}, "notes_on_the_results": {"notes": ["The remaining notes are on the crystal's structure and ground state.", "Another structure of this formula, one from the Materials Project in space group C2/c, lies 64 meV per atom below the crystal.", "Without spin–orbit coupling, a wide gap in r²SCAN of an oxide of Bi is typically within about 10% of the measured edge of absorption."]}, "run_times": {"this_property": ["Our DFT code, r²SCAN single point with Bader charges (20 atoms, 144 k-points): 60 s on 4 vCPUs (Intel Xeon)."]}}